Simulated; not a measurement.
{"formula": "BaNiF6", "space_group": "R-3m", "property": "Bader charges", "method": {"name": "r²SCAN+U (U = 2.4 eV on Ni), with Bader's analysis of the density", "program": "our DFT code", "known_error": "In our tests on over 100 crystals, our DFT code's and VASP's mean charges of an element differed by 0.01 e in the median, and by about 0.3 e at most, in perchlorates, where our DFT code's match a calculation with all the electrons."}, "notes": ["A Bader charge is not an oxidation state: in a salt it's usually smaller, and in an alloy it also counts how the atoms share the space.", "Our own script averages the atoms' charges, and gives any maximum of the density on a bond between two like atoms of a non-metal or metalloid to those atoms.", "The remaining notes are on the crystal's structure and ground state.", "A crystal with this formula and space group has been made, but this one began from another, predicted structure, and needn't have the same arrangement of atoms.", "In a compound of low-spin Fe, Co or Ni without moments, the gap in r²SCAN+U can be too wide as well as too narrow."], "caution": "The crystal's structure or ground state is in some doubt; see the notes after the results.", "values": {"mean_charges_e": {"Ba": 1.8, "Ni": 1.87, "F": -0.61}, "mean_basin_volumes_Å3": {"Ba": 24.9, "Ni": 5.9, "F": 13.1}}, "structure": {"cell": {"a": 5.173, "c": 14.16}, "sites": [["Ba", "3a", 0, 0, 0], ["Ni", "3b", 0, 0, 0.5], ["F", "18h", 0.1602, 0.8398, 0.427]], "relaxed_in": "r²SCAN+U (U = 2.4 eV on Ni)", "starting_structure": "a calculated one from the Alexandria database"}, "ground_state": {"method": "r²SCAN+U", "program": "our DFT code", "energy_above_hull_meV_per_atom": 27, "magnetic_order": "none"}, "notes_on_the_results": {"notes": ["The remaining notes are on the crystal's structure and ground state.", "The crystal lies 27 meV per atom above another structure of this formula, one from the Materials Project in space group R-3m too but with its atoms arranged differently."]}, "run_times": {"this_property": ["Our DFT code, r²SCAN+U single point with Bader charges (8 atoms, 7×7×7 k-mesh): 12 s on 4 vCPUs (Intel Xeon)."]}}